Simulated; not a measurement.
{"series": "Planar faults in zinc-blende AlSb", "what_changes": "the fault or slip", "about": "These values are gathered from the members' own records, and the series may have further members that aren't given here. A pair of members is compared in the methods that have both. The methods disagree on it if two put it in opposite orders, each by more than any stated margin, and it's otherwise too close to tell if one is within that margin. Signs are counted likewise. A percentage is null where the mean size is within the margin. Agreement between methods doesn't show that they're right.", "quantities": [{"quantity": "the fault's energy, in mJ/m²", "methods_and_checks": [{"for": ["antiphase boundary on (1 1 0)", "antiphase boundary on (1 1 2)", "shifted antiphase boundary on (1 1 0)"], "about": "r²SCAN relaxed a member in the DFT code, with plane waves and PAW, and any other functional is a single point on that structure, scaled to its own volume but for HSE06 and TASK. Boundaries of this sort haven't been checked against measurements."}, {"for": ["coherent twin boundary on (1 1 1)", "extrinsic stacking fault on (1 1 1)", "inclusion of four hexagonally stacked layers on (1 1 1)", "intrinsic stacking fault on (1 1 1)", "twin lamella three spacings thick on (1 1 1)"], "about": "r²SCAN relaxed a member in the DFT code, with plane waves and PAW, and any other functional is a single point on that structure, scaled to its own volume but for HSE06 and TASK. Against measured intrinsic, I2 and single Shockley faults in 20 semiconductors, the median error was 10% (6 mJ/m²) in r²SCAN, 11% in HSE06, 18% in PBEsol and 29% in LDA. r²SCAN missed by a factor of 1.7 to 4.6 in ZnO, where it was low, and in GaN, InN, BeO, ZnS and ZnSe, where it was high. Other stackings' energies weren't checked."}], "members": [{"member": "antiphase boundary on (1 1 0)", "r2SCAN": 444.0, "HSE06": 430.0, "PBEsol": 394.0, "LDA": 413.0}, {"member": "antiphase boundary on (1 1 2)", "note": "The two unlike boundaries charge each other, so that in r²SCAN an electron's potential energy changes by about 0.5 eV from one to the other. So the energy depends on their spacing, and no band edges are given, as the cell's aren't a lone boundary's.", "r2SCAN": 603.0, "HSE06": 593.0, "PBEsol": 530.0, "LDA": 555.0}, {"member": "coherent twin boundary on (1 1 1)", "r2SCAN": 13.2, "HSE06": 12.3, "PBEsol": 9.2, "LDA": 9.6}, {"member": "extrinsic stacking fault on (1 1 1)", "r2SCAN": 27.0, "HSE06": 25.2, "PBEsol": 19.2, "LDA": 20.1}, {"member": "inclusion of four hexagonally stacked layers on (1 1 1)", "r2SCAN": 61.2, "HSE06": 57.0, "PBEsol": 47.5, "LDA": 50.3}, {"member": "intrinsic stacking fault on (1 1 1)", "r2SCAN": 29.4, "HSE06": 27.4, "PBEsol": 22.2, "LDA": 23.5}, {"member": "shifted antiphase boundary on (1 1 0)", "r2SCAN": 528.0, "HSE06": 513.0, "PBEsol": 487.0, "LDA": 517.0}, {"member": "twin lamella three spacings thick on (1 1 1)", "r2SCAN": 26.5, "HSE06": 24.8, "PBEsol": 18.5, "LDA": 19.4}], "agreement": {"margin": 2.0, "all methods": {"on_each_member's_sign": {"agree": 8, "disagree": 0}, "on_each_pair's_order": {"agree": 27, "disagree": 0, "too_close_to_tell": 1}}, "HSE06 against r2SCAN": {"on_each_member's_sign": {"agree": 8, "disagree": 0}, "on_each_pair's_order": {"agree": 27, "disagree": 0, "too_close_to_tell": 1}, "mean_difference": -6.2, "mean_absolute_difference_as_percent_of_the_mean_size": 2.9, "mean_absolute_difference_in_changes_between_members_as_percent_of_their_mean_size": 2.4}, "PBEsol against r2SCAN": {"on_each_member's_sign": {"agree": 8, "disagree": 0}, "on_each_pair's_order": {"agree": 27, "disagree": 0, "too_close_to_tell": 1}, "mean_difference": -25.6, "mean_absolute_difference_as_percent_of_the_mean_size": 11.8, "mean_absolute_difference_in_changes_between_members_as_percent_of_their_mean_size": 10.1}, "LDA against r2SCAN": {"on_each_member's_sign": {"agree": 8, "disagree": 0}, "on_each_pair's_order": {"agree": 27, "disagree": 0, "too_close_to_tell": 1}, "mean_difference": -15.6, "mean_absolute_difference_as_percent_of_the_mean_size": 7.2, "mean_absolute_difference_in_changes_between_members_as_percent_of_their_mean_size": 5.7}}}, {"quantity": "the narrowing of the gap in the repeated cell, in eV", "methods_and_checks": ["Repeating the fault confines an edge that it doesn't bind, which lessens a narrowing or makes it negative. A lone fault has no such part. r²SCAN relaxed a member in the DFT code, with plane waves and PAW, and any other functional is a single point on that structure, scaled to its own volume but for HSE06 and TASK. Against 12 measured falls of an exciton's energy at stacking faults, HSE06's narrowing had a median error of 23% (0.03 eV). It was within 15% for six of seven faults in 4H-SiC and 78% too large for the (4,1) fault, and 31 to 52% too small in GaN, ZnO and GaAs. Other boundaries' levels weren't checked. Cells half as long again moved five narrowings by 0.02 eV (14%) on average, and more than doubled 3C-SiC's, which is polar."], "members": [{"member": "antiphase boundary on (1 1 0)", "HSE06": 0.354, "r2SCAN": 0.371, "TASK": 0.503}, {"member": "coherent twin boundary on (1 1 1)", "HSE06": 0.006, "r2SCAN": 0.009, "TASK": -0.012}, {"member": "extrinsic stacking fault on (1 1 1)", "HSE06": 0.026, "r2SCAN": 0.027, "TASK": 0.005}, {"member": "inclusion of four hexagonally stacked layers on (1 1 1)", "HSE06": 0.076, "r2SCAN": 0.049, "TASK": 0.026}, {"member": "intrinsic stacking fault on (1 1 1)", "HSE06": 0.03, "r2SCAN": 0.031, "TASK": 0.009}, {"member": "shifted antiphase boundary on (1 1 0)", "HSE06": 0.309, "r2SCAN": 0.306, "TASK": 0.287}, {"member": "twin lamella three spacings thick on (1 1 1)", "HSE06": 0.019, "r2SCAN": 0.021, "TASK": -0.003}], "agreement": {"margin": 0.01, "all methods": {"on_each_member's_sign": {"agree": 3, "disagree": 0, "too_close_to_tell": 4}, "on_each_pair's_order": {"agree": 17, "disagree": 0, "too_close_to_tell": 4}}, "r2SCAN against HSE06": {"on_each_member's_sign": {"agree": 6, "disagree": 0, "too_close_to_tell": 1}, "on_each_pair's_order": {"agree": 18, "disagree": 0, "too_close_to_tell": 3}, "mean_difference": -0.000857, "mean_absolute_difference_as_percent_of_the_mean_size": 6.6, "mean_absolute_difference_in_changes_between_members_as_percent_of_their_mean_size": 8.7}, "TASK against HSE06": {"on_each_member's_sign": {"agree": 3, "disagree": 0, "too_close_to_tell": 4}, "on_each_pair's_order": {"agree": 18, "disagree": 0, "too_close_to_tell": 3}, "mean_difference": -0.000714, "mean_absolute_difference_as_percent_of_the_mean_size": 37.0, "mean_absolute_difference_in_changes_between_members_as_percent_of_their_mean_size": 36.2}}}]}